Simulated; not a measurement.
{"formula": "K2In2SnO6", "space_group": "C2/m", "property": "Bader charges", "method": {"name": "r²SCAN, with Bader's analysis of the density", "program": "our DFT code", "known_error": "In our tests on over 100 crystals, our DFT code's and VASP's mean charges of an element differed by 0.01 e in the median, and by about 0.3 e at most, in perchlorates, where our DFT code's match a calculation with all the electrons."}, "notes": ["A Bader charge is not an oxidation state: in a salt it's usually smaller, and in an alloy it also counts how the atoms share the space.", "Our own script averages the atoms' charges, and gives any maximum of the density on a bond between two like atoms of a non-metal or metalloid to those atoms.", "The values leave out spin–orbit coupling.", "The remaining notes are on the crystal's structure and ground state.", "The gap in r²SCAN is typically 20 to 30% too narrow, by our tests."], "structure": {"cell": {"a": 5.625, "b": 9.681, "c": 6.549, "beta": 107.15}, "sites": [["K", "4g", 0, 0.17, 0], ["In", "4h", 0, 0.3347, 0.5], ["Sn", "2c", 0, 0, 0.5], ["O", "4i", 0.2563, 0, 0.3254], ["O", "8j", 0.218, 0.1615, 0.6756]], "relaxed_in": "r²SCAN", "starting_structure": "a calculated one from the Alexandria database"}, "values": {"mean_charges_e": {"K": 0.85, "In": 1.9, "Sn": 2.47, "O": -1.33}, "mean_basin_volumes_Å3": {"K": 19.1, "In": 12.2, "Sn": 10.4, "O": 15.5}}, "ground_state": {"method": "r²SCAN", "program": "our DFT code", "energy_above_hull_meV_per_atom": 0, "magnetic_order": "none"}, "notes_on_the_results": {"notes": ["The basins leave out 3% of the cell, where the density is under 0.001 electrons per bohr³."]}, "run_times": {"this_property": ["Our DFT code, r²SCAN single point with Bader charges (11 atoms, 245 k-points): 34 s on 4 vCPUs (Intel Xeon)."]}}